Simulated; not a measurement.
{"formula": "W6Fe6C", "space_group": "Fd-3m", "property": "Bader charges", "method": {"name": "r²SCAN, with Bader's analysis of the density", "program": "our DFT code", "known_error": "In our tests on over 100 crystals, our DFT code's and VASP's mean charges of an element differed by 0.01 e in the median, and by about 0.3 e at most, in perchlorates, where our DFT code's match a calculation with all the electrons."}, "notes": ["Sites are numbered by element in the order of the structure's list, and are given only where an element's atoms differ by 0.05 e or more.", "A Bader charge is not an oxidation state: in a salt it's usually smaller, and in an alloy it also counts how the atoms share the space.", "Our own script averages the atoms' charges, and gives any maximum of the density on a bond between two like atoms of a non-metal or metalloid to those atoms.", "Electrons between the atoms, as in an electride, count as an atom's unless the density has a maximum there.", "The values leave out spin–orbit coupling.", "The remaining notes are on the crystal's structure and ground state.", "r²SCAN puts the magnetic metals Cr, Fe and Co too low in energy beside many of their compounds, so one that has been made can seem unstable, most of all where that element is among its competing phases.", "r²SCAN can give a metal moments that are too large, or that the real one lacks, and can choose the wrong order."], "values": {"mean_charges_e": {"W": 0.43, "Fe": -0.13, "C": -1.76}, "charges_of_unlike_sites_e": {"Fe1": -0.2, "Fe2": -0.1}, "mean_basin_volumes_Å3": {"W": 15.3, "Fe": 10.9, "C": 9.6}}, "structure": {"origin_choice": 2, "cell": {"a": 11.018}, "sites": [["W", "48f", 0.4301, 0.125, 0.125], ["Fe", "16c", 0, 0, 0], ["Fe", "32e", 0.2065, 0.2065, 0.2065], ["C", "8b", 0.375, 0.375, 0.375]], "relaxed_in": "r²SCAN", "starting_structure": "a measured one from the Crystallography Open Database"}, "ground_state": {"method": "r²SCAN", "program": "our DFT code", "energy_above_hull_meV_per_atom": 76, "magnetic_order": "ferromagnetic"}, "run_times": {"this_property": ["Our DFT code, r²SCAN single point with Bader charges (26 atoms, 7×7×7 k-mesh, spin-polarised): 50 s on 16 vCPUs (AMD EPYC)."]}}